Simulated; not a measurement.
{"fragment": "O", "formula": "O", "covered_by": "Br*, 6 in the cell, or 5.3 a nm²", "face": "Mo(110)", "about": "Part of a network of reactions for the thermal atomic layer deposition of Mo on itself. The slab was cut from the crystal at rev-vdW-DF2's lattice (a = 3.149 Å), and is 6.7 Å thick, with its lowest 50% of atoms held. In rev-vdW-DF2's tests of this slab with Cl, CO and an adatom, a finer k-mesh than the energies' moved an energy of adsorption by up to 0.03 eV (1.5%), a wider cell (where the site was the same) by 0.02 eV (0.8%), and more held layers by 0.02 eV (0.9%), where the percentages are of those energies' mean size. ", "method": "Plane-wave PAW DFT in our DFT code. rev-vdW-DF2 made the structures and vibrations, from starts that learned potentials proposed, and r²SCAN+rVV10, optB88-vdW and RPBE are single points on those structures. optB88-vdW is close kin to rev-vdW-DF2, so their agreement shows little. RPBE has no dispersion, so it binds large fragments too weakly, to the slab and to each other. A star marks what is adsorbed. Energies are electronic, with no zero-point energy unless they say so. PET-MAD ran with D3 dispersion. The slab is Mo64, with its lowest 32 atoms held, in a cell of 1.12 nm² by 22.5 Å, with a dipole correction. Its k-mesh is 2×2 shifted for structures and 3×3 for energies, which are extrapolated from a Gaussian smearing of 0.2 eV. Each energy had a search for lower electronic states. rev-vdW-DF2's also tested for a magnet, and the other methods have spin only where it found one. In a bond or a structure the slab's atoms are marked (s) and the layer's (l), and z is from the slab's highest atom under the layer alone. Atoms count as bonded within 1.22 times the sum of their covalent radii plus 0.1 Å, and hollows of different stacking aren't told apart. Wavenumbers are with the slab held still, so by the reduced mass the stretch of a bond to one of its atoms is too low, by up to about half where that atom is much the lighter. The layer is held still too, so the stretch of a heavy atom's bond to one of its light atoms can be several times too low. The layer's copies are spectators, and whatever the equation names is added to them. Every structure has that same count, which stay whole on the slab but are arranged anew, and its energy is taken against the layer alone, as its own search arranged it, which needn't be the lowest way. What is added can squeeze the spectators into the rest of a small cell, which can cost more than on a wide face at this coverage. Only a metal atom that is added, bare or in a complex, may bond to spectators, and not if one of its ligands is their like. Any other bond to one counts as another species, and so as another step. Whether such a layer would form, or last at a process's temperature, isn't tested here.", "the_layer_alone_in_rev-vdW-DF2": {"copies_by_their_bonds": {"Br to 3 Mo": 6}}, "known_errors": ["Against 9 binding energies of H, O and small molecules on Ru, Rh and Ir, derived from measurements, the mean absolute error was 0.33 eV (29% of the mean size) in rev-vdW-DF2, 0.49 (43%) in r²SCAN+rVV10, 0.33 (29%) in optB88-vdW and 0.29 (25%) in RPBE. In rev-vdW-DF2, all of them were too strong. RPBE's error is mostly that of NH₃ and two alkanes, which it binds too weakly or not at all. In rev-vdW-DF2, 7 differences between them of over 0.2 eV (0.61 on average) were 25% off, and 100% had the right sign. So rev-vdW-DF2 missed our pass mark (0.2 eV and 25%, with differences under 50% off and 85% right in sign). Trends between faces are barely tested. No measured case had a halogen, a precursor or a large ligand, or was on Mo or a compound.", "That check is of clean faces. Among spectators only two values were checked, water's binding among O on Ru and CO's barrier to burning among O on Rh (with 0.44 of a layer, against the measured 0.5), and the mean absolute error was 0.18 eV (20% of the mean size) in rev-vdW-DF2, 0.33 (37%) in r²SCAN+rVV10, 0.18 (21%) in optB88-vdW and 0.27 (30%) in RPBE. These are too few for a pass.", "A lower arrangement may exist. A fragment that is no step's reactant has seldom had such a start.", "Of 161 random states and tops on covered faces, a search twice as long from another seed found one lower by over 0.1 eV for 29 (18%), by 1.12 eV at most, and only a higher one for 25. It found one for 1 of the 2 that had none.", "In 14 random cases with no spin in the narrower cells, VASP's r²SCAN+rVV10 gave the saddles' heights over their two ends within 0.008 eV of this program's on average (1.0% of their mean size), and 0.04 eV at worst."], "search": "The learned potential PET-MAD relaxed 72 starts, and then 32 changes to the lowest. Another learned potential relaxed the lowest again. DFT relaxed 4 of the proposed structures.", "reaction": "H2O(g) → O* + H2(g)", "its_energy_eV": {"covered": {"rev-vdW-DF2": -1.45, "r²SCAN+rVV10": -1.55, "optB88-vdW": -1.52, "RPBE": -0.94, "range": "0.61 eV, 45% of their mean size (0.10 eV without RPBE)", "signs": "agree"}, "clean": {"rev-vdW-DF2": -1.82, "r²SCAN+rVV10": -1.92, "optB88-vdW": -1.91, "RPBE": -1.41}}, "rise_from_the_clean_face_eV": {"rev-vdW-DF2": 0.38, "r²SCAN+rVV10": 0.36, "optB88-vdW": 0.39, "RPBE": 0.47, "range": "0.11 eV, 27% of their mean size (0.03 eV without RPBE)", "signs": "agree"}, "in_rev-vdW-DF2": {"bonded": "O to 3 Mo", "bonded_on_the_clean_face": "O to 3 Mo", "bonds_to_the_slab_Å": {"O1–Mo(s)": [2.01, 2.03, 2.05]}, "bader_charge_e": -1.05, "work_function_eV": {"the_layer_alone": 4.43, "with_it": 4.51}, "wavenumbers_cm-1": "355 427 519", "to_the_nearest_spectators_Å": ["O1–Br(l) 2.99", "O1–Br(l) 3.15", "O1–Br(l) 3.64"], "structure_Å": "O1 0.00 0.00 1.15; Mo(s) 1.44 0.94 0.06; Mo(s) -0.23 -1.67 -0.02; Mo(s) -1.31 0.91 -0.07; Br(l) 2.84 -0.15 2.06; Br(l) -3.00 -0.04 2.10; Br(l) -0.68 -3.45 2.10"}, "run_times": ["a search for a fragment's layers with the learned potential PET-MAD (78 atoms): 1,186 s on 16 vCPUs (AMD EPYC).", "anneals by molecular dynamics, and relaxations with a learned potential, and not DFT (70 atoms): 137 s on one shared H100.", "relaxations with a learned potential, and not DFT, 2 runs (70 to 71 atoms): 1 s each on one shared H100.", "rev-vdW-DF2 relaxation of a slab in our DFT code, 8 runs (70 to 71 atoms): 35 to 132 s each on 16 vCPUs (AMD EPYC, Intel Xeon).", "rev-vdW-DF2 single point on a slab in our DFT code, with a search for lower electronic states, 3 runs (70 to 71 atoms): 38 to 899 s each on 16 vCPUs (AMD EPYC, Intel Xeon).", "a search for a fragment's poses with the learned potential PET-MAD (65 atoms): 39 s on 16 vCPUs (AMD EPYC).", "a search for a fragment's poses among spectators with the learned potential PET-MAD (71 atoms): 189 s on 16 vCPUs (Intel Xeon).", "r²SCAN+rVV10 single point on a slab in our DFT code, with a search for lower electronic states, 2 runs (70 to 71 atoms): 92 to 495 s each on 16 vCPUs (AMD EPYC, Intel Xeon).", "optB88-vdW single point on a slab in our DFT code, with a search for lower electronic states, 2 runs (70 to 71 atoms): 28 to 177 s each on 16 vCPUs (AMD EPYC, Intel Xeon).", "RPBE single point on a slab in our DFT code, with a search for lower electronic states, 2 runs (70 to 71 atoms): 28 to 52 s each on 16 vCPUs (AMD EPYC, Intel Xeon).", "rev-vdW-DF2 force constants of an adsorbate by finite differences in our DFT code (71 atoms): 296 s on 16 vCPUs (Intel Xeon)."]}